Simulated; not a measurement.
{"step": "Zr(N(CH3)2)2* + H* → Zr(N(CH3)2)* + HN(CH3)2*", "face": "ZrSi₂(021)", "about": "Part of a network of reactions for the thermal atomic layer deposition of ZrSi2 on itself. The slab was cut from the crystal at rev-vdW-DF2's lattice (a = 3.698, b = 14.789, c = 3.674 Å), and is 8.9 Å thick, with its lowest 56% of atoms held and Si outermost. In rev-vdW-DF2 it had the lowest surface energy, by only 2.8%, of 36 endings of 9 low-index faces that aren't polar, each in its smallest cell, at chemical potentials midway between those of the film's equilibria with its two neighbouring solids. In rev-vdW-DF2's tests of this slab with Cl, CO and an adatom, a finer k-mesh than the energies' moved an energy of adsorption by up to 0.02 eV (1.3%), a wider cell (where the site was the same) by 0.03 eV (2.3%), and more held layers by 0.10 eV (7.1%), where the percentages are of those energies' mean size. By rev-vdW-DF2's static energies this ending would take up more Si even at the film's Si-poor limit, so a lone fragment here binds to a face that would probably be partly covered.", "method": "Plane-wave PAW DFT in our DFT code. rev-vdW-DF2 made the structures and vibrations, from starts that learned potentials proposed, and r²SCAN+rVV10, optB88-vdW and RPBE are single points on those structures. optB88-vdW is close kin to rev-vdW-DF2, so their agreement shows little, and RPBE has no dispersion, so it binds large fragments too weakly. A star marks what is adsorbed. Each fragment is alone in its cell on a clean face, where a film that grows is crowded and rough. Energies are electronic, with no zero-point energy unless they say so. The slab is Zr18Si36, with its lowest 30 atoms held, in a cell of 0.92 nm² by 27.5 Å, with a dipole correction. Its k-mesh is 2×2 shifted for structures and 3×3 for energies, which are extrapolated from a Gaussian smearing of 0.2 eV. Each energy had a search for lower electronic states. rev-vdW-DF2's also tested for a magnet, and the other methods have spin only where it found one. Wavenumbers are with the slab held still, so by the reduced mass the stretch of a bond to one of its atoms is too low, by up to about half where that atom is much the lighter. Reactants and products are each at their lowest found, and apart, from runs that aren't among those timed here. Atoms count as bonded within 1.22 times the sum of their covalent radii plus 0.1 Å, and hollows of different stacking aren't told apart.", "search": "The learned potential PET-MAD began 18 scans and 40 guesses with the bonds half made, and refined the lowest, which it also tried at 24 other places. Another learned potential climbed from 32 copies of the lowest tops. DFT tried 3 of the lowest paths, and a lower one may exist. Moves between sites and conformers are taken to be faster than the step. One calculator jumped between all these structures, which is the likely cause of any warning on its trajectory's energy.", "known_errors": ["Against 15 barriers of small molecules on Ru, Rh, Ir and NiAl, derived from measurements (three are those of functionals that match molecular beams, one of them RPBE), the mean absolute error was 0.41 eV (46% of the mean size) in rev-vdW-DF2, 0.50 (55%) in r²SCAN+rVV10, 0.35 (39%) in optB88-vdW and 0.16 (18%) in RPBE. On average rev-vdW-DF2 put the 7 from the gas 0.56 eV (77%) too low, the 5 splittings on the surface 0.29 eV (31%) too low and the 3 recombinations 0.28 eV (22%) too high. In rev-vdW-DF2, 29 differences between them of over 0.2 eV (0.87 on average) were 58% off, and 86% had the right sign. So rev-vdW-DF2 missed our pass mark (0.2 eV and 25%, with differences under 50% off and 85% right in sign). RPBE met it. Trends between faces are barely tested. No measured case had a halogen, a precursor or a large ligand, or was on Mo or a silicide.", "In all 26 whole reactions that were checked against tabulated enthalpies (of metal halides, carbonyls and RuO₄), all four methods put the way from the gaseous precursor to the film too far uphill, by a mean 1.6 to 1.9 eV a molecule (47% to 57% of the mean size). Their spread doesn't show this error, and how it's shared among the steps is unknown.", "A random 162 steps were searched again on PET-MAD alone, about three times as hard and from another seed. In rev-vdW-DF2 its top was over 0.1 eV lower (about 14% of a typical barrier) in 24, and that much higher in 11. Only 10 of the lower ones were converged saddles that lead to the products, and those were at most 0.5 eV lower.", "As a test of the program alone, VASP made r²SCAN+rVV10 single points on the same structures for 1099 steps of smaller fragments without spin. Its barriers differed from our DFT code's by a mean 0.004 eV (0.6% of their mean size), and by at most 0.03."], "outcome": "The top is a saddle that was converged on DFT's forces, with a negative curvature along its mode. DFT relaxations from its two sides gave the structures before and after it. Those could stop at 0.05 eV/Å, so either may be a shelf and no true minimum. It's the highest point of a path of several stages, not all of which DFT followed.", "top_above_the_reactants_eV": {"rev-vdW-DF2": 1.11, "r²SCAN+rVV10": 1.2, "optB88-vdW": 1.14, "RPBE": 1.03, "range": "0.17 eV, 15% of their mean size (0.09 eV without RPBE)"}, "reaction_energy_eV": {"rev-vdW-DF2": 0.49, "r²SCAN+rVV10": 0.49, "optB88-vdW": 0.54, "RPBE": 0.16, "range": "0.38 eV, 90% of their mean size (0.05 eV without RPBE)", "signs": "agree"}, "rates": {"about": "By transition-state theory, at kT/h over the highest in free energy of the top and the two sides, with no tunnelling, diffusion or count of equivalent paths. Where two fragments meet, a constant is per site, and is to be multiplied by both coverages. The adsorbate's atoms vibrate harmonically on a rigid slab, with imaginary modes and those under 50 cm⁻¹ raised to that, which understates the entropy of what is loosely bound.", "°C": [200, 300, 400], "forward": {"rev-vdW-DF2_zero_point_change_to_the_top_eV": -0.04, "rev-vdW-DF2_prefactor_over_the_top_at_300_°C_per_s": "2.0e+13", "log10_rate_constant_per_s": {"rev-vdW-DF2": [1.9, 3.9, 5.3], "r²SCAN+rVV10": [0.8, 3.0, 4.6], "optB88-vdW": [1.5, 3.6, 5.1], "RPBE": [2.6, 4.5, 5.9], "range": [1.8, 1.5, 1.3], "range_without_RPBE": [1.1, 0.9, 0.7]}}, "backward": {"rev-vdW-DF2_zero_point_change_to_the_top_eV": -0.22, "rev-vdW-DF2_prefactor_over_the_top_at_300_°C_per_s": "2.2e+12", "log10_rate_constant_per_s": {"rev-vdW-DF2": [8.1, 8.9, 9.5], "r²SCAN+rVV10": [7.0, 8.0, 8.7], "optB88-vdW": [8.3, 9.1, 9.6], "RPBE": [5.3, 6.6, 7.5], "range": [3.0, 2.5, 2.1], "range_without_RPBE": [1.3, 1.1, 0.9]}}}, "in_rev-vdW-DF2": {"apart": {"Zr(N(CH3)2)2*": "Zr to 3 Si and 3 Zr; N to 1 Zr", "H*": "H to 1 Si and 1 Zr", "Zr(N(CH3)2)*": "Zr to 4 Si and 2 Zr", "HN(CH3)2*": "N to 1 Si"}, "along_the_path": {"before": {"eV_against_the_top_on_the_structures_mesh": -0.61, "parting_Zr1–N6_Å": 2.18, "forming_N6–H20_Å": 2.72, "bonded": "Zr to 3 Si and 3 Zr; N to 1 Zr; H to 1 Si and 2 Zr"}, "top": {"eV_against_the_top_on_the_structures_mesh": 0.0, "parting_Zr1–N6_Å": 2.29, "forming_N6–H20_Å": 1.5, "bonded": "Zr to 3 Si and 3 Zr; N to 1 Zr; H to 1 Si and 1 Zr"}, "after": {"eV_against_the_top_on_the_structures_mesh": -0.77, "parting_Zr1–N6_Å": 2.41, "forming_N6–H20_Å": 1.04, "bonded": "Zr to 3 Si and 3 Zr"}}, "at_the_top": {"bonds_to_the_slab_Å": {"Zr1–Si(s)": [2.6, 2.76, 2.98], "Zr1–Zr(s)": [3.11, 3.37, 3.84], "N6–Zr(s)": [2.67], "H20–Si(s)": [1.76], "H20–Zr(s)": [2.11]}, "own_bonds_Å": {"Zr1–N6": 2.29, "C2–N6": 1.48, "N6–C7": 1.48, "Zr1–N15": 2.04, "C11–N15": 1.46, "N15–C16": 1.45}, "bader_charge_e": 0.52, "bader_charges_e": {"Zr1": 1.67, "C2": 0.28, "N6": -1.09, "C7": 0.28, "C11": 0.32, "N15": -1.15, "C16": 0.35}, "work_function_eV": {"clean": 4.95, "with_it": 3.58}, "d_band_centre_of_the_bonded_atoms_when_clean_eV": 1.3, "largest_move_of_a_slab_atom_Å": 0.21, "wavenumbers_cm-1": "899i 38 47 59 92 100 105 109 127 153 173 181 200 214 240 263 269 274 311 459 517 527 854 874 915 1003 1042 1054 1065 1097 1103 1107 1143 1177 1227 1289 1376 1387 1397 1404 1411 1413 1417 1424 1431 1434 1438 1454 2851 2859 2859 2877 2894 2904 2906 2931 2951 2969 2995 3011", "structure_Å": "Zr1 0.00 0.00 0.98; C2 -2.11 -2.09 2.19; H3 -3.13 -2.34 2.53; H4 -1.80 -2.84 1.44; H5 -1.42 -2.15 3.05; N6 -2.08 -0.73 1.61; C7 -2.65 0.19 2.62; H8 -3.75 0.10 2.66; H9 -2.24 -0.05 3.61; H10 -2.42 1.24 2.38; C11 1.40 0.88 3.37; H12 0.93 1.75 2.88; H13 2.50 1.05 3.35; H14 1.07 0.88 4.43; N15 1.04 -0.36 2.70; C16 1.70 -1.53 3.25; H17 1.44 -1.67 4.32; H18 1.40 -2.43 2.69; H19 2.80 -1.43 3.18; H20 -3.30 -0.94 0.76; Si(s) 0.38 -0.04 -1.97; Zr(s) 2.67 -1.58 -1.28; Zr(s) -0.19 2.61 -1.14; Zr(s) -2.30 -0.52 -1.05; Si(s) 0.06 -2.14 -0.50; Si(s) 2.10 1.14 -0.41; Si(s) -4.91 -1.01 0.03"}}, "run_times": ["a search for a fragment's poses with the learned potential PET-MAD (73 atoms): 495 s on 16 vCPUs (Intel Xeon).", "a search for a step's saddles with the learned potential PET-MAD (74 atoms): 2,117 s on 16 vCPUs (AMD EPYC).", "rev-vdW-DF2 search for a saddle and its ends in our DFT code, with the learned potential PET-MAD choosing the steps, 2 runs (74 atoms): 491 to 1,353 s each on 16 vCPUs (AMD EPYC, Intel Xeon).", "rev-vdW-DF2 relaxation of a slab in our DFT code (54 atoms): 18 s on 16 vCPUs (AMD EPYC).", "rev-vdW-DF2 single point on a slab in our DFT code, with a search for lower electronic states, 3 runs (54 to 74 atoms): 10 to 330 s each on 16 vCPUs (AMD EPYC, Intel Xeon).", "r²SCAN+rVV10 single point on a slab in our DFT code, with a search for lower electronic states, 2 runs (54 to 74 atoms): 73 to 227 s each on 16 vCPUs (AMD EPYC, Intel Xeon).", "optB88-vdW single point on a slab in our DFT code, with a search for lower electronic states, 2 runs (54 to 74 atoms): 34 to 75 s each on 16 vCPUs (Intel Xeon).", "RPBE single point on a slab in our DFT code, with a search for lower electronic states, 2 runs (54 to 74 atoms): 38 to 42 s each on 16 vCPUs (Intel Xeon).", "searches for saddles and their ends with a learned potential, and not DFT (74 atoms): 18 s on one shared H100.", "rev-vdW-DF2 force constants of an adsorbate by finite differences in our DFT code, 4 runs (74 atoms): 232 to 341 s each on 16 vCPUs (AMD EPYC, Intel Xeon)."]}